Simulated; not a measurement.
{"formula": "ScTi2P", "space_group": "Cmcm", "property": "relaxed structure and formation energy", "method": {"name": "r²SCAN", "program": "dft", "known_error": "On compounds other than oxides and halides in our tests, it missed measured formation enthalpies by 0.06 eV per atom and volumes by 1.6% on average. Its competing phases and elements may have used any of our builds. Put on one zero, their energies agreed within 0.13 meV per atom in nine of ten, but about one magnetic run in fifty ended in another state."}, "notes": ["A learned potential took the relaxation's first steps, and DFT finished it. No distortion of lower symmetry was looked for, except any that an order of spins or orbitals brings, so the crystal may be unstable against one.", "The hull is built from a list of measured and predicted phases of these elements, in the same method. Most of those were relaxed by a learned potential and then loosely by DFT, which in a few left the potential's cell as it was.", "In our tests the cohesive energies of 22 transition metals missed by 0.4 eV per atom on average, and a compound carries its elements' errors in proportion.", "The states at the Fermi level are averaged over about 0.1 eV.", "The formation energy is relative to hcp Sc (ferromagnetic in r²SCAN, unlike the real metal; the moments lower that metal by about 40 meV per Sc atom), ω-Ti (lower in r²SCAN than its usual form) and black P (measured enthalpies usually start from red P or else from white P, which lies higher).", "Our list of phases has no other structure of this formula, so none was compared.", "r²SCAN can give a metal moments that are too large, or that the real one lacks, and can choose the wrong order."], "caution": "Some of these results are doubtful; see the notes after them.", "structure": {"cell": {"a": 3.541, "b": 9.958, "c": 7.751}, "sites": [["Sc", "4c", 0, 0.0572, 0.25], ["Ti", "8f", 0, 0.3549, 0.0479], ["P", "4c", 0, 0.7667, 0.25]], "relaxed_in": "r²SCAN", "before_relaxation": {"source": "a calculated one from the Alexandria database", "space_group": "Cmcm", "cell": {"a": 3.522, "b": 9.995, "c": 7.726}, "sites": [["Sc", "4c", 0, 0.0584, 0.25], ["Ti", "8f", 0, 0.3571, 0.0467], ["P", "4c", 0, 0.768, 0.25]]}}, "values": {"formation_energy_eV_per_atom": -0.881, "energy_above_hull_meV_per_atom": 51, "cohesive_energy_eV_per_atom": 5.08, "band_gap_eV": 0.0, "states_at_fermi_level_per_eV_per_atom": 0.62, "unenhanced_sommerfeld_coefficient_mJ_per_K2_per_mol_of_atoms": 1.47, "density_g_per_cm3": 4.17, "volume_Å3_per_atom": 17.08, "magnetic_order": "ferromagnetic", "kind_of_order_is_decided_in_this_method": false, "net_moment_μB_per_formula_unit": 1.46, "dimensions_of_bonding": 3, "is_polar": false, "nearest_neighbours_Å": {"Ti–P": 2.52, "Sc–P": 2.74}, "neighbours": {"Sc": "3 P (2 at 2.74 and 1 at 2.89 Å), 10 Ti (4 at 3.04, 4 at 3.11 and 2 at 3.35 Å) and 2 Sc at 3.54 Å", "Ti": "3 P (2 at 2.52 and 1 at 2.61 Å), 4 Ti (2 at 2.84, 1 at 2.98 and 1 at 3.13 Å) and 5 Sc (2 at 3.04, 2 at 3.11 and 1 at 3.35 Å)", "P": "6 Ti (4 at 2.52 and 2 at 2.61 Å) and 3 Sc (2 at 2.74 and 1 at 2.89 Å)"}, "lowest_mixture_of_other_formulas": [{"formula": "ScTiP", "space_group": "P4/nmm", "share_of_atoms": 0.75, "formation_energy_eV_per_atom": -1.243, "structure_is_from": "Alexandria"}, {"formula": "Ti", "share_of_atoms": 0.25}], "energy_above_that_mixture_meV_per_atom": 51}, "notes_on_the_results": {"notes": ["Through its 3 P, Sc shares edges with 2 Ti, and corners with 6 Sc (Sc–P–Sc 81 to 140°) and 14 Ti. Through its 3 P, Ti shares edges with 1 Sc and 3 Ti, and corners with 7 Sc and 9 Ti (Ti–P–Ti 89 to 139°).", "The magnetic order is undecided, since the lowest states are too close to rank with confidence."]}, "run_times": {"relaxation_and_ground_state": ["The learned potential PET-MAD, first guess at the structure, which DFT may not use (8 atoms): 13 s on 4 vCPUs (AMD EPYC).", "r²SCAN single point, 4 runs (8 atoms): from 12 s (400 k-points, light settings) to 39 s (400 k-points, spin-polarised, light settings) on 4 vCPUs (AMD EPYC), summing to 85 s.", "r²SCAN single point, 12 runs (spin-polarised): from 10 s (16 atoms, 200 k-points, light settings) to 30 s (32 atoms, 100 k-points, light settings) on 16 vCPUs, summing to 3.5 min.", "r²SCAN relaxation, 3 runs (spin-polarised): from 13 s to 22 s (both of those: 8 atoms, 288 k-points, 5 steps) on 16 vCPUs (AMD EPYC), summing to 56 s.", "r²SCAN single point (8 atoms, 400 k-points, spin-polarised, light settings): 2.8 min on 4 vCPUs (AMD EPYC).", "r²SCAN single point, 2 runs (16 atoms, 200 k-points, spin-polarised, light settings): 43 to 52 s each on 16 vCPUs (AMD EPYC).", "r²SCAN single point with band energies (8 atoms, 800 k-points, bands at 286 k-points, spin-polarised): 22 s on 16 vCPUs (AMD EPYC).", "Together these used 2.0 vCPU-hours."]}}